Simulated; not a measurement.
{"formula": "CoS6F2", "space_group": "P-1", "property": "orbital make-up of the electronic states", "method": {"name": "r²SCAN+rVV10, with Löwdin's projections of the states", "program": "our DFT code", "known_error": "In our tests on 61 crystals, our DFT code and VASP agreed within 0.05 eV on a centre and 1 point on a share nine times in ten, but another choice of orbitals often changes a share by 10 to 60% of itself, and typically moves a centre by 0.1 eV, or by 0.3 for an early metal's d and 0.7 for a metal's p."}, "notes": ["Our DFT code projects the states on free atoms' orbitals, made orthogonal by Löwdin's method, and our own script averages over energy, so counts and shares are approximate.", "A shell's centre is the mean energy of the middle 80% of its filled states, over all its element's atoms, and its marks are the means around their 10% and 90% points. Its count includes its share of the bonds, so a formally empty shell has one too.", "What a shell has below the lowest energy that is counted, as in the 2s bands of N, O and F, is left out, so its count can be short.", "Energies are from the valence-band top, and states are counted down to −12 eV. A shell may have gaps between its marks, so its centre is a mean and needn't be a level. Weight in a distant band can pull a mark far out, and the centre too.", "The shares of the highest filled and the lowest empty state are means over any states that are degenerate with them. Those within 0.3 eV can differ, since a flatter band nearby can outweigh that state.", "The rest of the states lies in shells that aren't named, such as most elements' outer s, or in no orbital, as between the atoms. Most metals' empty p shells aren't projected on, so their neighbours' counts and shares take in part of that weight.", "The remaining notes are on the crystal's structure and ground state.", "Without a U, the gap in r²SCAN+rVV10 of a compound with moments on an open d shell can be several times too narrow.", "r²SCAN+rVV10 can choose the wrong magnetic order, or give one to a crystal that really has none."], "values": {"filled_shells": {"Co 3d": {"electrons_per_atom": 7.2, "centre_eV": -2.53, "lower_mark_eV": -5.2, "upper_mark_eV": -0.5}, "S 3p": {"electrons_per_atom": 3.7, "centre_eV": -3.74, "lower_mark_eV": -6.7, "upper_mark_eV": -0.9}, "F 2p": {"electrons_per_atom": 5.7, "centre_eV": -4.02, "lower_mark_eV": -5.7, "upper_mark_eV": -2.3}}, "shares_within_0.3_eV_of_the_valence_band_top_percent": {"S 3p": 76, "Co 3d": 15, "F 2p": 2, "the rest": 7}, "shares_within_0.3_eV_of_the_conduction_band_bottom_percent": {"Co 3d": 82, "S 3p": 7, "F 2p": 6, "the rest": 4}, "shares_of_the_highest_filled_state_percent": {"S 3p": 83, "Co 3d": 8, "F 2p": 1, "the rest": 8}, "shares_of_the_lowest_empty_state_percent": {"Co 3d": 74, "S 3p": 13, "F 2p": 5, "the rest": 8}}, "structure": {"cell": {"a": 3.601, "b": 6.89, "c": 6.711, "alpha": 76.96, "beta": 84.27, "gamma": 85}, "sites": [["Co", "1a", 0, 0, 0], ["S", "2i", -0.0569, 0.4287, 0.2415], ["S", "2i", 0.1494, 0.6975, 0.2652], ["S", "2i", 0.1692, 0.2311, 0.4815], ["F", "2i", 0.4511, 0.9333, 0.8449]], "relaxed_in": "r²SCAN+rVV10", "starting_structure": "a calculated one from the Alexandria database"}, "ground_state": {"method": "r²SCAN+rVV10", "program": "our DFT code", "energy_above_hull_meV_per_atom": 199, "magnetic_order": "antiferromagnetic"}, "run_times": {"this_property": ["Our DFT code, r²SCAN+rVV10 single point with density of states (18 atoms, 4×4×4 k-mesh, 9×9×9 k-mesh for the density of states, spin-polarised): 79 s on 16 vCPUs (AMD EPYC)."]}}